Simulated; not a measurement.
{"formula": "YFe5Al7", "space_group": "Imm2", "property": "electric field gradients and quadrupole couplings", "method": {"name": "r²SCAN", "program": "dft", "known_error": "In our tests on 74 crystals, none a known magnet or with a U, 83 quadrupole couplings lay typically 10% from the measured ones, but small ones can be far off, and in four salts with nearly degenerate d orbitals Fe's Mössbauer splittings were mostly 1.6 to 3 times too large."}, "notes": ["The gradients are for atoms at rest. Vzz is the tensor's principal value of largest size. A coupling is the size of eQVzz/h, for the isotope's tabulated quadrupole moment Q (Stone, IAEA, INDC(NDS)-0833, 2021). A site's number counts its element's sites in the structure's order.", "The gradients are those of the magnetic state, whose order, uneven filling of the orbitals or slight distortion can give a site a gradient or an asymmetry that the structure's symmetry forbids. Where it makes a site's atoms differ, the largest is given. An NQR line leaves out the hyperfine field of that order, which would split it.", "The remaining notes are on the crystal's structure and ground state.", "r²SCAN can give a metal moments that are too large, or that the real one lacks, and can choose the wrong order."], "caution": "Some of these results are doubtful; see the notes after them.", "values": {"sites": {"Y": {"Vzz_1e21_V_per_m2": 2.87, "asymmetry": 0.43}, "Fe1": {"Vzz_1e21_V_per_m2": -6.76, "asymmetry": 0.4}, "Fe2": {"Vzz_1e21_V_per_m2": -3.74, "asymmetry": 0.59}, "Al1": {"Vzz_1e21_V_per_m2": -2.2, "asymmetry": 0.19, "Vzz_axis": "along b", "isotope": "27Al", "quadrupole_coupling_size_MHz": 7.79, "highest_NQR_line_MHz": 2.32}, "Al2": {"Vzz_1e21_V_per_m2": -1.5, "asymmetry": 0.77, "Vzz_axis": "along b", "isotope": "27Al", "quadrupole_coupling_size_MHz": 5.33, "highest_NQR_line_MHz": 1.46}, "Al3": {"Vzz_1e21_V_per_m2": 2.9, "asymmetry": 0.8, "Vzz_axis": "along c", "isotope": "27Al", "quadrupole_coupling_size_MHz": 10.3, "highest_NQR_line_MHz": 2.81}, "Al4": {"Vzz_1e21_V_per_m2": -2.9, "asymmetry": 0.98, "isotope": "27Al", "quadrupole_coupling_size_MHz": 10.3, "highest_NQR_line_MHz": 2.73}, "Al5": {"Vzz_1e21_V_per_m2": -2.57, "asymmetry": 0.72, "Vzz_axis": "at 40° to its shortest bond (to Fe)", "isotope": "27Al", "quadrupole_coupling_size_MHz": 9.12, "highest_NQR_line_MHz": 2.53}}}, "structure": {"cell": {"a": 4.985, "b": 8.699, "c": 8.701}, "sites": [["Y", "2a", 0, 0, 0], ["Fe", "2b", 0, 0.5, 0.2682], ["Fe", "8e", 0.2501, 0.2498, 0.7553], ["Al", "2a", 0, 0, 0.3453], ["Al", "2a", 0, 0, 0.6646], ["Al", "2b", 0, 0.5, 0.7307], ["Al", "4d", 0, 0.2889, 0.5004], ["Al", "4d", 0, 0.3439, 0.0105]], "relaxed_in": "r²SCAN", "starting_structure": "a calculated one from the Materials Project"}, "ground_state": {"method": "r²SCAN", "program": "dft", "energy_above_hull_meV_per_atom": 0, "magnetic_order": "ferromagnetic"}, "notes_on_the_results": {"notes": ["By Löwdin's projections, Al3's p orbital along the axis of Vzz holds 0.70 electrons, and the two across it 0.88 each on average; Al4's p orbital along the axis of Vzz holds 0.94 electrons, and the two across it 0.76 each on average; Al5's p orbital along the axis of Vzz holds 0.93 electrons, and the two across it 0.72 each on average. These counts move charge from anions to cations, so they compare only between sites with like neighbours, and to about 0.03 electron. In our tests such counts followed large changes of a gradient, but not always those of about 10%.", "At Y, Fe1 and Fe2, a coarser mesh of k-points may change the gradient by up to a quarter, or by 0.04 × 10²¹ V/m² where it is small.", "Where the asymmetry is near 1, Vzz's sign and axis say little."]}, "run_times": {"this_property": ["r²SCAN single point with electric field gradients, 2 runs (13 atoms, spin-polarised): 57 s (500 k-points) and 1.8 min (1,215 k-points) on 16 vCPUs (AMD EPYC).", "r²SCAN single point (13 atoms, 600 k-points, spin-polarised): 62 s on 16 vCPUs (AMD EPYC).", "Together these used 61 vCPU-minutes."]}}